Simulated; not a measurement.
{"formula": "Sr2ScTaS6", "space_group": "P2_1/c", "property": "Seebeck coefficient against doping and temperature", "of": {"carriers": "holes"}, "method": {"name": "Boltzmann equation at a constant relaxation time, on r²SCAN's bands with spin–orbit coupling", "program": "The DFT code and BoltzTraP2 26.3.1", "known_error": "In our only tests with gaps over 1 eV in r²SCAN, on three oxides and TiCoSb, whose gaps reach 2.2 eV, it fell short of all 14 measured coefficients, typically by a third. Our checks add no k-points between the lines that a note describes, so a value can occasionally be off by several times what they show, above all where many bands cross near an edge, as in a supercell."}, "notes": ["Each mass is that of one parabolic band with as many holes and the same conductivity or Seebeck coefficient. Those are of the holes alone, and count the undoped crystal's own among them.", "The values without an axis are for grains of all orientations side by side. In so low a symmetry the axes are the conductivity's principal ones, which are found anew at each doping and temperature.", "While one sign of carrier conducts, the coefficient depends on how the relaxation time changes with energy, and not on its length. The second set of values has scattering in proportion to the density of states, which in doped crystals missed measurements by more, nearly always falling short, and sometimes had the wrong sign.", "Doping only moves the Fermi level in the static crystal's bands, which is crude at 10²¹ per cm³. Phonon drag and polarons are left out, and whether the crystal can be so doped or so heated isn't calculated.", "The remaining notes are on the crystal's structure and ground state.", "The gap in r²SCAN is typically 20 to 30% too narrow, by our tests.", "With spin–orbit coupling a gap in r²SCAN is usually too narrow, so it needn't be nearer the real one than the gap without."], "caution": "Some of these results are doubtful; see the notes after them.", "structure": {"cell": {"a": 6.684, "b": 7.028, "c": 11.73, "beta": 124.59}, "sites": [["Sr", "4e", 0.2734, 0.0776, 0.75], ["Sc", "2a", 0, 0, 0], ["Ta", "2d", 0.5, 0, 0.5], ["S", "4e", 0.1662, 0.0139, 0.2561], ["S", "4e", 0.2465, 0.6918, 0.0456], ["S", "4e", 0.3574, 0.2049, 0.0457]], "relaxed_in": "r²SCAN", "starting_structure": "a calculated one from the Alexandria database"}, "values": {"net_doping_per_cm3": [1e+18, 1e+19, 1e+20, 1e+21], "seebeck_coefficient_microvolt_per_K": {"300 K": [462, 271, 116, 60], "600 K": [603, 407, 228, 113], "900 K": [616, 508, 318, 165]}, "seebeck_coefficient_with_scattering_by_density_of_states_microvolt_per_K": {"300 K": [376, 190, 43, -28], "600 K": [497, 301, 119, -13], "900 K": [535, 386, 194, 31]}, "seebeck_coefficient_by_axis_microvolt_per_K": {"best conducting": {"300 K": [451, 261, 112, 59], "600 K": [598, 403, 231, 111], "900 K": [629, 508, 317, 158]}, "second": {"300 K": [472, 280, 123, 53], "600 K": [605, 408, 220, 104], "900 K": [599, 499, 310, 159]}, "third": {"300 K": [466, 273, 113, 71], "600 K": [607, 410, 232, 127], "900 K": [620, 518, 330, 179]}}, "conductivity_over_relaxation_time_1e18_per_ohm_m_s": {"300 K": [0.044, 0.43, 3.5, 17], "600 K": [0.027, 0.27, 2.4, 14], "900 K": [0.017, 0.16, 1.5, 11]}, "conductivity_over_relaxation_time_by_axis_1e18_per_ohm_m_s": {"best conducting": {"300 K": [0.052, 0.5, 3.8, 20], "600 K": [0.03, 0.3, 2.6, 16], "900 K": [0.019, 0.18, 1.7, 12]}, "second": {"300 K": [0.043, 0.42, 3.6, 17], "600 K": [0.028, 0.28, 2.5, 13], "900 K": [0.018, 0.16, 1.5, 10]}, "third": {"300 K": [0.038, 0.37, 3.0, 15], "600 K": [0.024, 0.23, 2.1, 12], "900 K": [0.016, 0.14, 1.4, 10]}}, "undoped_seebeck_coefficient_microvolt_per_K": {"600 K": -368, "900 K": -405}, "undoped_seebeck_coefficient_with_scattering_by_density_of_states_microvolt_per_K": {"600 K": 18, "900 K": -209}, "undoped_seebeck_coefficient_by_axis_microvolt_per_K": {"best conducting": {"600 K": -474, "900 K": -465}, "second": {"600 K": -406, "900 K": -432}, "third": {"600 K": -179, "900 K": -292}}, "undoped_conductivity_over_relaxation_time_1e18_per_ohm_m_s": {"600 K": 9.4e-05, "900 K": 0.0086}, "undoped_conductivity_over_relaxation_time_by_axis_1e18_per_ohm_m_s": {"best conducting": {"600 K": 0.00012, "900 K": 0.01}, "second": {"600 K": 8.5e-05, "900 K": 0.0081}, "third": {"600 K": 8.2e-05, "900 K": 0.0074}}, "undoped_carriers_of_each_sign_per_cm3": {"600 K": 1200000000000000.0, "900 K": 1.4e+17}, "fermi_level_below_the_valence_band_top_eV": {"300 K": [-0.07, 0.0, 0.08, 0.23], "600 K": [-0.22, -0.1, 0.03, 0.19], "900 K": [-0.43, -0.25, -0.07, 0.14]}, "conductivity_mass_in_electron_masses": {"300 K": [0.64, 0.65, 0.81, 1.6], "600 K": [1.0, 1.0, 1.2, 2.0], "900 K": [1.7, 1.8, 1.9, 2.6]}, "seebeck_mass_in_electron_masses": {"300 K": [0.78, 0.81, 0.93, 2.0], "600 K": [1.2, 1.2, 1.3, 2.1], "900 K": [1.7, 1.7, 1.8, 2.3]}, "highest_power_factor_over_relaxation_time_1e10_W_per_m_K2_s": {"300 K": 6.3, "600 K": 18, "900 K": 30}, "doping_at_that_power_factor_per_cm3": {"300 K": 1e+21, "600 K": 1e+21, "900 K": 1e+21}, "seebeck_coefficient_at_that_power_factor_microvolt_per_K": {"300 K": 60, "600 K": 113, "900 K": 165}, "with_a_coefficient_of_at_least_100_microvolt_per_K": {"highest_power_factor_over_relaxation_time_1e10_W_per_m_K2_s": {"300 K": 4.7}, "doping_at_that_power_factor_per_cm3": {"300 K": 8e+19}, "seebeck_coefficient_at_that_power_factor_microvolt_per_K": {"300 K": 126}}, "gap_of_these_bands_eV": 1.15}, "ground_state": {"method": "r²SCAN", "program": "dft", "energy_above_hull_meV_per_atom": 33, "magnetic_order": "none"}, "notes_on_the_results": {"notes": ["The undoped crystal's own electrons and holes change the coefficient by 10 μV/K or more up to 10¹⁸ per cm³ at 900 K, and the second set's often at heavier doping and lower temperature too. Those values hang on the gap, and on giving electrons and holes the same relaxation time. r²SCAN usually makes a gap too narrow. HSE06 gives these bands a gap of 1.62 eV.", "The bands have a gap of 1.15 eV, against a gap of 1.25 eV without spin–orbit coupling.", "Within 0.3 eV of their top, the valence bands have maxima at Γ (one valley), at Γ (one valley, 0.02 eV lower), at Γ (one valley, 0.16 eV lower) and at Γ (one valley, 0.29 eV lower).", "The sums count the calculated bands' states within 1.2 eV of the band edges, with BoltzTraP2's limit on the Fermi function's argument (fd._FD_XMAX) set to 60. For the second set, our script finds the mean squared velocity at each energy in bins of 0.005 meV, on up to eight randomly shifted k-meshes.", "BoltzTraP2 interpolated the bands from 1,166 k-points that symmetry leaves distinct, and misses further points near the edges by about 1 meV. The crystal's lattice planes lie up to 9.7 Å apart, so each k-point near a band edge was put on a line of 12 across the zone, at right angles to those planes. As a check, the sums were repeated with lines of half as many, and with a Fourier series that is smoother from one line to the next, each time with other random shifts. That changes the given tables of Seebeck coefficients and conductivities by 3% or less, with a coefficient's size taken as at least 86 μV/K and at most 500.", "The undoped values hang on the gap, and the coefficient above all on the assumption that electrons and holes have the same relaxation time. At 600 K the two sets disagree even in its sign, so the bands alone don't settle it. At 600 K they hold only for a perfect crystal, since a real one's defects can outnumber so few carriers. At 300 K so few carriers cross the gap that they aren't given.", "The highest power factor is sought among the dopings of 10¹⁷ to 10²¹ per cm³ that give the coefficient the carriers' own sign, and leave the Fermi level within 0.5 eV of the gap. At 300, 600 and 900 K it is still rising at one of those limits. At 300 K its coefficient is under 100 μV/K in size, so the carriers' own conduction of heat would leave a poor thermoelectric."]}, "run_times": {"this_property": ["r²SCAN+SOC single point with band energies, 4 runs (20 atoms, 24 k-points): from 37 s (bands at 33 k-points) to 2.3 min (bands at 133 k-points) on 16 vCPUs (Intel Xeon), summing to 7.0 min.", "r²SCAN+SOC single point with band energies, 4 runs (20 atoms, 24 k-points): from 96 s (bands at 201 k-points) to 4.3 min (bands at 200 k-points) on 16 vCPUs (Intel Xeon), summing to 11 min.", "BoltzTraP2, band interpolation and Boltzmann transport, 3 runs (20 atoms, 19 bands): from 20 s to 29 s (both of those: 1,166 irreducible k-points) on 4 vCPUs, summing to 69 s.", "BoltzTraP2, band interpolation and search for valleys (20 atoms, 19 bands, 369 irreducible k-points): 3 s on 4 vCPUs (AMD EPYC).", "Together these used 4.9 vCPU-hours."]}}